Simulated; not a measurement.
{"formula": "La2PdScO6", "space_group": "C2/m", "property": "orbital make-up of the electronic states", "method": {"name": "r²SCAN, with Löwdin's projections of the states", "program": "our DFT code", "known_error": "In our tests on 61 crystals, our DFT code and VASP agreed within 0.05 eV on a centre and 1 point on a share nine times in ten, but another choice of orbitals often changes a share by 10 to 60% of itself, and typically moves a centre by 0.1 eV, or by 0.3 for an early metal's d and 0.7 for a metal's p."}, "notes": ["Our DFT code projects the states on free atoms' orbitals, made orthogonal by Löwdin's method, and our own script averages over energy, so counts and shares are approximate.", "A shell's centre is the mean energy of the middle 80% of its filled states, over all its element's atoms, and its marks are the means around their 10% and 90% points. Its count includes its share of the bonds, so a formally empty shell has one too.", "What a shell has below the lowest energy that is counted, as in the 2s bands of N, O and F, is left out, so its count can be short.", "Energies are from the valence-band top, and states are counted down to −12 eV. A shell may have gaps between its marks, so its centre is a mean and needn't be a level. Weight in a distant band can pull a mark far out, and the centre too.", "The shares of the highest filled and the lowest empty state are means over any states that are degenerate with them. Those within 0.3 eV can differ, since a flatter band nearby can outweigh that state.", "The rest of the states lies in shells that aren't named, such as most elements' outer s, or in no orbital, as between the atoms. Most metals' empty p shells aren't projected on, so their neighbours' counts and shares take in part of that weight.", "The d shells of La and Sc are wide enough to take in part of the neighbours' states, so their weight in the filled states can be too high.", "The f shell of La is empty in the free atom, so its count is mixed in from other states, and its weight in the filled states depends much on the projection.", "The remaining notes are on the crystal's structure and ground state.", "r²SCAN can choose the wrong magnetic order, or give one to a crystal that really has none."], "caution": "The crystal's structure or ground state is in some doubt; see the notes after the results.", "values": {"filled_shells": {"La 5d": {"electrons_per_atom": 1.1, "centre_eV": -3.6, "lower_mark_eV": -5.2, "upper_mark_eV": -1.7}, "La 4f": {"electrons_per_atom": 0.2, "centre_eV": -2.73, "lower_mark_eV": -4.6, "upper_mark_eV": -1.3}, "Pd 4d": {"electrons_per_atom": 8.1, "centre_eV": -3.44, "lower_mark_eV": -5.8, "upper_mark_eV": -0.9}, "Sc 3d": {"electrons_per_atom": 1.2, "centre_eV": -3.66, "lower_mark_eV": -5.5, "upper_mark_eV": -1.8}, "O 2p": {"electrons_per_atom": 4.9, "centre_eV": -3.19, "lower_mark_eV": -5.2, "upper_mark_eV": -1.5}}, "shares_within_0.3_eV_of_the_valence_band_top_percent": {"O 2p": 48, "Pd 4d": 39, "Sc 3d": 4, "La 5d": 2, "La 4f": 1, "the rest": 6}, "shares_within_0.3_eV_of_the_conduction_band_bottom_percent": {"Pd 4d": 51, "O 2p": 34, "Sc 3d": 5, "La 5d": 2, "La 4f": 2, "the rest": 7}, "shares_of_the_highest_filled_state_percent": {"O 2p": 51, "Pd 4d": 39, "La 5d": 2, "La 4f": 1, "Sc 3d": 1, "the rest": 6}, "shares_of_the_lowest_empty_state_percent": {"Pd 4d": 51, "O 2p": 30, "Sc 3d": 9, "La 5d": 2, "La 4f": 1, "the rest": 6}}, "structure": {"cell": {"a": 10.051, "b": 5.572, "c": 5.657, "beta": 123.13}, "sites": [["La", "4i", 0.2538, 0, 0.7693], ["Pd", "2a", 0, 0, 0], ["Sc", "2d", 0, 0.5, 0.5], ["O", "4i", 0.263, 0, 0.3677], ["O", "8j", 0.0613, 0.2477, 0.8151]], "relaxed_in": "r²SCAN", "starting_structure": "a calculated one from the Alexandria database"}, "ground_state": {"method": "r²SCAN", "program": "our DFT code", "energy_above_hull_meV_per_atom": 66, "magnetic_order": "antiferromagnetic"}, "notes_on_the_results": {"notes": ["The remaining notes are on the crystal's structure and ground state.", "Without a U, the gap in r²SCAN of a compound with moments on an open d shell can be several times too narrow."]}, "run_times": {"this_property": ["Our DFT code, r²SCAN single point with density of states (20 atoms, 90 k-points, 792-point k-mesh for the density of states, spin-polarised): 2.2 min on 16 vCPUs (AMD EPYC)."]}}